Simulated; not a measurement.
{"formula": "CuGaO2", "space_group": "R-3m", "property": "point defect", "of": {"defect": "Cu on Ga's site"}, "method": {"name": "HSE06 supercell at one k-point, with the atoms held where r²SCAN left them after a search in PBEsol, and corrected for its size", "program": "VASP 6.6.1, with our DFT code for the band gap and the permittivities, and pydefect 0.10.1 for the correction", "known_error": "This sort of defect wasn't checked systematically, but donors' levels deeper than 0.1 eV were 0.3 eV from measured ones on average, and anion vacancies' 0.5 eV."}, "notes": ["Charges from 0 to −4 were calculated, in a supercell of 80 atoms whose images lie 10.3 Å apart. There, at one mean-value k-point, away from Γ, VASP relaxed 13 defect structures with PBEsol, and then, with r²SCAN, the best at each charge that the defect held. A relaxation stops, often at its first step in the second functional, once it is predicted to gain under 4 meV more in the first or 8 meV in the second, and that gain is counted. One that runs out of steps may have up to 50 meV left. The size correction (after Kumagai and Oba) uses a static permittivity of 6.9 to 11.3 by axis.", "Each charge's spin was chosen in PBEsol, at a k-point that splits degenerate levels, so a higher one may be the true one. Only the nearest neighbours are listed, so longer bonds may be left out.", "The remaining notes are on the crystal's structure and ground state.", "r²SCAN puts Cu's and Ag's filled d levels too high, so such a compound's gap is typically 0.8 to 1.5 eV too narrow, and can close."], "caution": "Some of these results are doubtful; see the notes after them.", "values": {"host_band_gap_eV": 2.45, "stable_charges": [0, -1], "further_charges_may_be_stable": true, "transition_levels": [{"charges": "0/-1", "above_valence_band_eV": 0.32, "below_conduction_band_eV": 2.13}]}, "structure": {"cell": {"a": 2.966, "c": 17.149}, "sites": [["Cu", "3a", 0, 0, 0], ["Ga", "3b", 0, 0, 0.5], ["O", "6c", 0, 0, 0.1079]], "relaxed_in": "r²SCAN", "starting_structure": "a calculated one from the Materials Project"}, "ground_state": {"method": "r²SCAN", "program": "our DFT code", "energy_above_hull_meV_per_atom": 0, "magnetic_order": "none"}, "notes_on_the_results": {"notes": ["VASP then ran HSE06 on three of the defect's structures and on the perfect cell, with the atoms held. Those are the states that were stable in r²SCAN or might become so, and the hybrid hasn't tested any other charge. The valence-band top is the perfect cell's highest level, moved by r²SCAN's step from its k-point to the true top, and the gap of 2.5 eV is HSE06's by our DFT code.", "As the Fermi level rises through the gap, the defect's charge goes from 0 to −1. (0/−1) lies 0.32 eV above the valence-band top and 2.13 eV below the conduction-band bottom. No positive state was found to be stable in the gap.", "Counting from the valence-band top, the study from r²SCAN's energies, in the same gap, has (0/−1) at 1.22 eV.", "At a charge of −1, with one unpaired electron and 74% of the atoms' spin on one Cu, it has 6 O at 2.01 to 2.18 Å, where Ga had 6 O at 1.99 Å. At a charge of 0, with two unpaired electrons and 45% of the atoms' spin on one Cu, it has 6 O at 2.02 Å, where Ga had 6 O at 1.99 Å.", "Where Cu has a partly filled d or f shell, its levels are less sure, since its structures and spins are r²SCAN's, and a hybrid too can misplace such a shell. No run was made at a positive charge, since the search stops where PBEsol shows no level of the defect's own for more holes, so such a state isn't ruled out.", "HSE06 often makes so wide a gap too narrow, by a few tenths of an eV or, in the widest, by over 2 eV, so levels may lie further from one edge or both than is given, and one just inside the true gap may be missed."]}, "run_times": {"this_property": ["Our DFT code, r²SCAN single point (4 atoms, 256 k-points): 2 s on 4 vCPUs (AMD EPYC).", "Our DFT code, HSE06 single point with band energies (4 atoms, 432 k-points, bands at 2 k-points): 19 s on 16 vCPUs (AMD EPYC).", "Our DFT code, r²SCAN single point with band energies (4 atoms, 400 k-points, bands at 4 k-points): 3 s on 4 vCPUs (AMD EPYC).", "Our DFT code, r²SCAN DFPT Γ-point phonons, permittivity and Born charges with their ground state (4 atoms, 432 k-points, further k-points of its own for the field's response): 21 s on 4 vCPUs (AMD EPYC).", "pydefect, finite-size charge corrections, 13 runs: 2 to 4 s each on 4 vCPUs, summing to 32 s.", "Its runs, timed or not, include those on the perfect crystal, and the semilocal search for the defect's structures."]}}